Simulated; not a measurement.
{"formula": "VRuAs", "space_group": "F-43m", "property": "point defect", "of": {"defect": "C on As's site"}, "method": {"name": "r²SCAN supercell at one k-point, searched from several starting structures in PBEsol, corrected for its size, and set against HSE06's band edges", "program": "VASP 6.6.1, with our DFT code for the band edges and the permittivity, and pydefect 0.10.1 for the correction", "known_error": "Twenty-four acceptors' levels were 0.26 eV from measured ones on average, and mostly too deep; formation energies were 0.5 eV off for Schottky and Frenkel pairs, nearly all in halides, and a like calculation of neutral oxygen vacancies was 0.8 eV off."}, "notes": ["Charges from +1 to −1 were calculated, in a supercell of 48 atoms whose images lie 10.0 Å apart. There, at one mean-value k-point, away from Γ, VASP relaxed nine defect structures with PBEsol, and then, with r²SCAN, the best at each charge that the defect held. A relaxation stops, often at its first step in the second functional, once it is predicted to gain under 4 meV more in the first or 8 meV in the second, and that gain is counted. One that runs out of steps may have up to 50 meV left. The size correction (after Kumagai and Oba) uses a static permittivity of 45.", "Only the nearest neighbours are listed, so longer bonds may be left out."], "caution": "The crystal's structure or ground state is in some doubt; see the notes after the results.", "structure": {"cell": {"a": 5.75}, "sites": [["V", "4a", 0, 0, 0], ["Ru", "4c", 0.25, 0.25, 0.25], ["As", "4b", 0.5, 0.5, 0.5]], "relaxed_in": "r²SCAN", "starting_structure": "a calculated one from the Open Quantum Materials Database"}, "values": {"host_band_gap_eV": 1.16, "stable_charges": [1, -1], "further_charges_may_be_stable": true, "transition_levels": [{"charges": "+1/-1", "above_valence_band_eV": 0.42, "below_conduction_band_eV": 0.75}], "formation_energy_with_fermi_level_at_valence_band_top_eV": {"+1": 4.32, "0": 4.74, "-1": 5.15}, "formation_energy_with_fermi_level_in_mid_gap_eV": 4.57, "growth_for_these_energies": {"favours_the_defect": "most", "chemical_potentials_from_elements_at_0_K_eV": {"C": -0.64, "As": -0.64}, "in_equilibrium_with": ["solid RuAs₂ from the Materials Project", "solid V₂Ru₅As (structure by analogy)", "solid V₆C₅ from the Materials Project"]}, "capture_of_a_carrier": {"charge_before": 0, "captures": "electron", "zero_phonon_line_eV": 0.75, "relaxation_energy_eV": 0.32, "mean_phonon_energy_meV": 23, "huang_rhys_factor": 14.3, "classical_barrier_to_nonradiative_capture_eV": 0.14, "emission_peak_if_radiative_eV": 0.43, "emission_width_at_300_K_eV": 0.31}}, "ground_state": {"method": "r²SCAN", "program": "our DFT code", "energy_above_hull_meV_per_atom": 0, "magnetic_order": "none"}, "notes_on_the_results": {"notes": ["Aligned by the mean electrostatic potential, HSE06's valence-band top lies 0.29 eV below r²SCAN's, and its conduction-band bottom 0.45 eV above r²SCAN's, whose gap is 0.43 eV with the supercell's settings. Unless it is said below, a deep level stays put while those edges move, so its depth changes by that edge's shift.", "The level (+1/−1) takes more than one electron at once, but there the charge 0 lies 0.01 eV higher, so near that a negative U isn't shown.", "At a charge of −1, it has 4 Ru at 2.36 Å and 6 V at 2.80 Å, where As had 4 Ru at 2.49 Å and 6 V at 2.87 Å. At a charge of +1, it has 3 Ru at 2.13 to 2.17 Å and 3 V at 2.35 to 2.59 Å, where As had 4 Ru at 2.49 Å and 6 V at 2.87 Å (of which 3 V are now 3.27 to 3.57 Å away and 1 Ru is now 3.09 Å away), and lies 0.7 Å off the site.", "At a charge of 0 the defect can capture an electron from the conduction-band bottom, which frees 0.75 eV. The atoms then move, by 3.0 amu^½ Å in mass-weighted distance, and give 0.32 eV to phonons, so the emission peaks at 0.43 eV. By the forces that set off that motion, the phonons' mean energy is 23 meV, and so the Huang–Rhys factor is 14. That makes the band 0.20 eV wide at half its height in the cold, and 0.31 eV at 300 K. The two states' parabolas cross 0.14 eV up, which is the classical barrier to capture without light. Any error in HSE06's gap passes into these energies. This capture is at the level (0/−1), 0.41 eV above the valence-band top and 0.75 eV below the conduction-band bottom. That isn't among the levels above, since the state at a charge of 0 misses being stable by 0.01 eV where it comes nearest. In that state, with one unpaired electron and 66% of the atoms' spin on three V, it has 3 Ru at 2.17 to 2.20 Å and 3 V at 2.49 to 2.55 Å, where As had 4 Ru at 2.49 Å and 6 V at 2.87 Å (of which 3 V are now 3.25 to 3.32 Å away and 1 Ru is now 3.09 Å away), and lies 0.6 Å off the site. Stiff modes rule the phonons' mean energy, so the Huang–Rhys factor is a lower bound. In our tests in GaN, this method's emission peaks were 0.15 to 0.9 eV too low.", "The remaining notes are on the crystal's structure and ground state.", "Learned potentials relaxed some other structures of this formula and put them higher, and DFT didn't calculate them, so one may still be lower.", "In r²SCAN, a gap as narrow as this crystal's is often half the real one, or less."]}, "run_times": {"this_property": ["Our DFT code, r²SCAN single point (3 atoms, 6×6×6 k-mesh): 5 s on 4 vCPUs (AMD EPYC).", "Our DFT code, HSE06 single point with band energies (3 atoms, 7×7×7 k-mesh, bands at 7 k-points): 45 s on 16 vCPUs (AMD EPYC).", "Our DFT code, r²SCAN single point with band energies (3 atoms, 7×7×7 k-mesh, bands at 4 k-points): 5 s on 4 vCPUs (AMD EPYC).", "Our DFT code, r²SCAN DFPT Γ-point phonons, permittivity and Born charges with their ground state (3 atoms, 8×8×8 k-mesh, further k-points of its own for the field's response): 19 s on 4 vCPUs (AMD EPYC).", "pydefect, finite-size charge corrections, 10 runs: 2 to 3 s each on 4 vCPUs (AMD EPYC), summing to 21 s.", "Its runs, timed or not, include those on the perfect crystal, and any on an element, but not those behind its hull of competing phases."]}}